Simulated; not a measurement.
{"formula": "Hg2CdS3", "space_group": "Cmc2_1", "property": "Bader charges", "method": {"name": "r²SCAN+rVV10, with Bader's analysis of the density", "program": "our DFT code", "known_error": "In our tests on over 100 crystals, our DFT code's and VASP's mean charges of an element differed by 0.01 e in the median, and by about 0.3 e at most, in perchlorates, where our DFT code's match a calculation with all the electrons."}, "notes": ["Sites are numbered by element in the order of the structure's list, and are given only where an element's atoms differ by 0.05 e or more.", "A Bader charge is not an oxidation state: in a salt it's usually smaller, and in an alloy it also counts how the atoms share the space.", "Our own script averages the atoms' charges, and gives any maximum of the density on a bond between two like atoms of a non-metal or metalloid to those atoms.", "The values leave out spin–orbit coupling."], "caution": "The crystal's structure or ground state is in some doubt; see the notes after the results.", "structure": {"cell": {"a": 12.475, "b": 7.204, "c": 6.789}, "sites": [["Hg", "8b", 0.1667, 0.1674, 0], ["Cd", "4a", 0, 0.3338, 0.4987], ["S", "4a", 0, 0.3359, 0.1254], ["S", "8b", 0.1655, 0.1673, 0.6227]], "relaxed_in": "r²SCAN+rVV10", "starting_structure": "a calculated one from the Alexandria database"}, "values": {"mean_charges_e": {"Hg": 0.6, "Cd": 0.94, "S": -0.71}, "charges_of_unlike_sites_e": {"S1": -0.77, "S2": -0.68}, "mean_basin_volumes_Å3": {"Hg": 25.1, "Cd": 20.5, "S": 27.2}}, "ground_state": {"method": "r²SCAN+rVV10", "program": "our DFT code", "energy_above_hull_meV_per_atom": 32, "magnetic_order": "none"}, "notes_on_the_results": {"notes": ["The remaining notes are on the crystal's structure and ground state.", "In r²SCAN+rVV10, a gap as narrow as this crystal's is often half the real one, or less."]}, "run_times": {"this_property": ["Our DFT code, r²SCAN+rVV10 single point with Bader charges (12 atoms, 120 k-points): 36 s on 4 vCPUs (AMD EPYC)."]}}